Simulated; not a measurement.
{"formula": "InVO4", "space_group": "Cmcm", "property": "relaxed structure and ground state", "method": {"name": "LDA", "program": "dft", "in_general": "The crystal is relaxed with density functional theory in a plane-wave PAW code, using LDA, the local density approximation, with spin. DFT starts from a learned potential's guess (PET-MAD or PET-OMat) where that lies near the starting structure, and from the starting structure too where the guess goes far. A few collinear magnetic orders are tried wherever a moment survives, and the relaxation keeps the starting symmetry unless such an order lowers it. All this is at 0 K, for perfectly ordered crystals, without zero-point energy, spin–orbit coupling, a Hubbard U or long-range dispersion forces.", "caveats": ["Its PAW files were made for PBE, and in tests two programs' LDA formation energies typically differed by 0.01 eV per atom, and by 0.02 in oxides."]}, "structure": {"cell": {"a": 5.688, "b": 8.412, "c": 6.563}, "sites": [["In", "4a", 0, 0, 0], ["V", "4c", 0, 0.3614, 0.25], ["O", "8f", 0, 0.2488, 0.0441], ["O", "8g", 0.2426, 0.9772, 0.25]], "relaxed_in": "LDA", "starting_structure": "a measured one from the Crystallography Open Database", "before_relaxation": {"space_group": "Cmcm", "cell": {"a": 5.765, "b": 8.542, "c": 6.592}, "sites": [["In", "4a", 0, 0, 0], ["V", "4c", 0, 0.3626, 0.25], ["O", "8f", 0, 0.2503, 0.0434], ["O", "8g", 0.2407, 0.9787, 0.25]]}}, "values": {"volume_Å3_per_atom": 13.08, "density_g_per_cm3": 4.86, "formation_energy_eV_per_atom": -2.31, "band_gap_eV": 3.19, "least_direct_gap_eV": 3.19, "magnetic_order": "none"}, "measured": ["Measured at an unlisted temperature: a = 5.765 Å, b = 8.542 Å and c = 6.592 Å (Touboul and Tolédano, Acta Crystallographica B 36, 240, 1980; COD 2106117). The relaxed volume is 3.3% smaller. In the measured cell, the relaxed fractional coordinates put every atom within 0.02 Å of its measured place."], "notes_on_the_results": {"notes": ["Relaxed InVO₄: space group Cmcm, 12 atoms in the primitive cell, 13.08 Å³ per atom, 4.86 g/cm³", "Neighbours: In has 6 O (2 at 2.11 and 4 at 2.15 Å) [InO₆ octahedron, angles 80 to 100°]. V has 4 O (2 at 1.65 and 2 at 1.76 Å) [VO₄ tetrahedron]. O1 has 1 V at 1.65 Å and 1 In at 2.11 Å (V–O–In 133°). O2 has 1 V at 1.76 Å and 2 In at 2.15 Å. The shortest In–In distance is 3.28 Å and In–V 3.45 Å.", "Formation energy: −2.310 eV per atom, from tetragonal In (space group I4/mmm), bcc V (space group Im-3m) and O₂ molecules.", "Magnetism: no moments survive from a start with parallel spins.", "Band gap (LDA): 3.19 eV, direct, at the zone-boundary point k = (0, 1, 0). Here k is in the reciprocal axes of the conventional cell."]}, "run_times": {"this_calculation": ["LDA single point, 2 runs (12 atoms): 7 s (240 k-points) and 22 s (60 k-points, spin-polarised) on 4 vCPUs (Intel Xeon).", "LDA relaxation (12 atoms, 60 k-points, 6 steps): 40 s on 4 vCPUs (Intel Xeon).", "LDA single point with band energies, 2 runs (12 atoms, 60 k-points): 5 s (bands at 4 k-points) and 12 s (bands at 91 k-points) on 4 vCPUs (Intel Xeon).", "Together these used 5.7 vCPU-minutes."]}}